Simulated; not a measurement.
{"formula": "PaPt5", "space_group": "F-43m", "property": "surface energy and work function", "of": {"face": "(1 1 1)", "terminations": ["3 Pt, with Pt at 1.62 Å beneath it as cut", "Pa, with Pt at 0.55 Å beneath it as cut"]}, "method": {"name": "r²SCAN on a slab", "program": "dft", "known_error": "In our r²SCAN tests, work functions were 0.2 eV too low on average and up to 0.7 (37 faces of 16 crystals), and five elements' mean surface energies within 21% of measurement; compounds' are untested."}, "notes": ["The slab has no spin, so any moment that Pa would take up at the face is left out.", "The surface stress is rough: in our test on one face of a metal, it went from 0.8 to 1.9 N/m with the mesh and the thickness.", "The cut breaks 29.0 Pa–Pt (3.10 to 3.23 Å) and 24.8 Pt–Pt (2.65 to 3.10 Å) bonds per nm², for the two new faces together.", "The slab's two sides differ, so its energy and stress are their means, and any pair of numbers is in the order of the terminations.", "The slab is bare and stoichiometric. A learned potential (PET-OMat) chose its cut and starting positions, from which r²SCAN relaxed it, with its middle held. A reconstruction may have been missed, and no other thickness was tried.", "The values leave out spin–orbit coupling.", "The remaining notes are on the crystal's structure and ground state.", "Few compounds of Pa have been made, so a missing competing phase is likelier than usual.", "DFT can miss strong correlation in the 5f bands of protactinium, so the real states at the Fermi level may be quite different."], "caution": "Some of these results are doubtful; see the notes after them.", "values": {"mean_surface_energy_J_per_m2": 1.84, "work_function_eV": [5.27, 3.8], "mean_tensile_surface_stress_averaged_over_directions_N_per_m": 1.9, "outer_atoms_move_out_from_slab_middle_A": [{"Pt": -0.08}, {"Pa": -0.3}]}, "structure": {"cell": {"a": 7.469}, "sites": [["Pa", "4a", 0, 0, 0], ["Pt", "4c", 0.25, 0.25, 0.25], ["Pt", "16e", 0.6245, 0.6245, 0.6245]], "relaxed_in": "r²SCAN", "starting_structure": "a calculated one from the Materials Project", "slab": {"atoms": 24, "thickness_A": 17.2, "surface_cell": {"a": 5.28, "b": 5.28, "gamma": 120.0}}}, "ground_state": {"method": "r²SCAN", "program": "dft", "energy_above_hull_meV_per_atom": 0, "magnetic_order": "none"}, "notes_on_the_results": {"notes": ["Relaxing moves Pt atoms by up to 1.3 Å, so the values are of a face that has rearranged, and may no longer end as it was cut.", "The final run, on a finer mesh than the relaxation's, leaves forces of up to 0.09 eV/Å, so the moves are rough.", "Another cut of this face gives 1.82 J/m², as the mean of its two sides."]}, "run_times": {"this_property": ["The learned potential PET-OMat, first guess at the structure, which DFT may not use (6 atoms): 12 s on 4 vCPUs (AMD EPYC).", "The learned potential PET-OMat, screening and relaxations of candidate slabs, 3 runs (at most 112 atoms): from 85 s (1 face) to 4.6 min (7 faces) on 16 vCPUs (AMD EPYC), summing to 7.5 min.", "r²SCAN relaxation in a fixed cell, 6 runs (cell with vacuum): from 27 s (24 atoms, 49 k-points, 5 steps) to 1.9 min (60 atoms, 20 k-points, 6 steps) on 16 vCPUs, summing to 7.2 min.", "r²SCAN single point, 8 runs: from 25 s (24 atoms, 121 k-points, cell with vacuum) to 3.6 min (60 atoms, 48 k-points, cell with vacuum) on 16 vCPUs (AMD EPYC), summing to 11 min.", "r²SCAN single point, 3 runs (6 atoms): from 82 s (1,936 k-points) to 2.6 min (2,200 k-points) on 4 vCPUs (AMD EPYC), summing to 5.5 min.", "Together these used 7.3 vCPU-hours.", "These runs were for 6 cuts of its faces together."]}}